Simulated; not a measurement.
{"formula": "Mn2CoSn", "space_group": "Imm2", "property": "magnetic moments under pressure", "method": {"name": "r²SCAN, from cells of slightly less and more volume with the shape and atoms relaxed, at 0 K", "program": "dft", "known_error": "In our tests of r²SCAN on three strongly magnetic metals, the net moment's fall with pressure was within 12% of the measured one in two of them, but three times too small in YFe₂, and in 29 crystals whose d ln m/d ln V was 1 or more, another meta-GGA found no magnetic order in half, and typically differed by a factor of two in the rest."}, "notes": ["r²SCAN can give V, Cr or Mn moments that are too large, or that the real metal lacks, and may then make it far too soft. In one test, on ten metals in which a third or more of the atoms were of those elements and had at least 1 μB, three bulk moduli were 24 to 43% below the measured ones, and the rest within 18%.", "The values leave out spin–orbit coupling.", "The remaining notes are on the crystal's structure and ground state.", "r²SCAN puts the magnetic metals Cr, Fe and Co too low in energy beside many of their compounds, so one that has been made can seem unstable, most of all where that element is among its competing phases.", "r²SCAN can give a metal moments that are too large, or that the real one lacks, and can choose the wrong order.", "r²SCAN's large moments on Mn made several metals' volumes over 5% too large in our tests."], "caution": "The crystal's structure or ground state is in some doubt; see the notes after the results.", "structure": {"cell": {"a": 3.534, "b": 4.172, "c": 8.183}, "sites": [["Mn", "2a", 0, 0, 0], ["Mn", "2b", 0, 0.5, 0.2531], ["Co", "2a", 0, 0, 0.5149], ["Sn", "2b", 0, 0.5, 0.7606]], "relaxed_in": "r²SCAN", "starting_structure": "a calculated one from the Materials Project"}, "values": {"log_moment_slope_with_log_volume": 0.61, "hydrostatic_bulk_modulus_GPa": 101}, "ground_state": {"method": "r²SCAN", "program": "dft", "energy_above_hull_meV_per_atom": 76, "magnetic_order": "antiferromagnetic"}, "notes_on_the_results": {"notes": ["With 2% less and more volume (steps of 0.02 in ln V), and the shape and atoms relaxed, in the same magnetic order, the pressure changes by +2.13 and −1.92 GPa, which is a bulk modulus of 101 GPa. Each 1% of volume changes a by 0.43%, b by 0.26% and c by 0.31%.", "The integral of the spin density's size, which is 2.43 μB per atom, changes by −1.24% when squeezed and by +1.20% when stretched, so d ln m/d ln V is 0.61.", "The remaining notes are on the crystal's structure and ground state.", "The crystal's relaxation began in space group F-43m with 4 atoms in the primitive cell, and didn't keep that symmetry.", "Against the structure on which the magnetic orders were first compared, the lowest one's relaxation strains the crystal by up to 26.3% and shifts atoms by up to 0.05 Å."]}, "run_times": {"this_property": ["r²SCAN relaxation in a fixed cell, 8 runs (8 atoms, 672 k-points, spin-polarised): from 81 s to 3.0 min (both of those: 2 steps) on 16 vCPUs, summing to 18 min."]}}